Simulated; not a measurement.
{"formula": "Hf2TaInC2", "space_group": "P6_3/mmc", "property": "optical response and colour of a metal", "method": {"name": "r²SCAN", "program": "dft", "known_error": "In our tests on 21 metals, its reflectance near 633 nm missed the measured one by 4 percentage points in the median, but by 19 to 28 in copper, TiN and AuAl₂, and in an earlier test by 38 in VN."}, "notes": ["The spectrum is that of independent particles, without local fields or spin–orbit coupling. The free electrons' damping isn't calculated, but taken as 0.1 eV. The transitions between bands are smeared by 0.1 eV, and their lifetimes, which would smooth peaks and dips, are left out.", "A reflectance is a flat surface's at normal incidence, and the colour is that of its mirror reflection in daylight. They and ε are means over polarisations. The film is free-standing and has that mean ε, and the sunlight is AM1.5G. The sphere is far smaller than the wavelength, and a value for a range is a mean over photon energy.", "The lowest plasmon is taken as the first energy at which ε₁ rises through zero with an ε₂ under 2, or under 5 if that zero is sharp. The strongest peak of energy loss can lie far higher. Over 8 eV ε₁ often grazes zero, so the plasmon can be many eV wide, and another zero could have counted. Its energy hasn't been tested against measurement."], "values": {"unscreened_plasma_energy_of_free_electrons_eV": 3.73, "least_unscreened_plasma_energy_over_polarisations_eV": 3.0, "polarisation_of_plasmon_and_onset": "across c", "lowest_plasmon_eV": 17.72, "interband_onset_eV": null, "reflectance_percent": {"450 nm": 47, "550 nm": 55, "633 nm": 54, "650 nm": 54}, "permittivity_at_633_nm": {"ε1": 3.7, "ε2": 23}, "interband_ε2": {"0.5 eV": 36, "0.75 eV": 27, "1 eV": 26, "1.25 eV": 26, "1.5 eV": 26, "2 eV": 23, "3 eV": 14, "5 eV": 9.1}, "colour_CIELAB": {"L*": 79, "a*": -2, "b*": 6, "C*": 7}, "sunlight_absorbed_by_an_opaque_piece_percent": 46, "daylight_through_a_10_nm_film_percent": 21, "width_of_hyperbolic_range_eV": 0.0, "absorption_of_a_small_sphere_in_water_um2_per_um3": {"400 to 700 nm": 14, "700 to 1350 nm": 4.6}, "mean_interband_ε2_from_800_to_2500_nm": 27}, "structure": {"cell": {"a": 3.277, "c": 19.679}, "sites": [["Hf", "4f", "1/3", "2/3", 0.1239], ["Ta", "2a", 0, 0, 0], ["In", "2b", 0, 0, 0.25], ["C", "4f", "1/3", "2/3", 0.5652]], "relaxed_in": "r²SCAN", "starting_structure": "a calculated one, made by putting other elements into a structure from the Materials Project or the Crystallography Open Database and relaxing it with the learned potential PET-OMat"}, "ground_state": {"method": "r²SCAN", "program": "dft", "energy_above_hull_meV_per_atom": 3, "magnetic_order": "none"}, "notes_on_the_results": {"notes": ["The free electrons' plasma energy is 3.73 eV (4.0 across c and 3.0 along c). The plasmon is given for light polarised across c, where the crystal conducts best. That polarisation's ε₁ first rises through zero at 0.81 eV, but with an ε₂ of 31 that is too damped to count as a plasmon. The lowest zero that is sharp, or has little loss, is the plasmon at 17.72 eV.", "Up to 8 eV, the mean ε₂ of the transitions between bands has a local peak of 8.2 at 7.3 eV. For light polarised across c, the ε₂ of the transitions between bands is already over 1 at 0.3 eV, the lowest energy that is looked at, so no onset is given. A clear window, in which it stays under 1 just above the plasmon, is looked for only where the plasmon lies under 5 eV.", "At 633 nm, by axis, ε is −0.32 + 25i across c and 12 + 20i along c. Depending on the polarisation, it reflects 57% across c and 48% along c, a contrast of 9 points.", "The absorption of a small sphere of it in water has no strong, clear peak between 0.5 and 5 eV, but rises to 48 μm² per μm³ by 5 eV. The sphere's plasmon needs ε₁ near −3.5 and a small ε₂.", "From 3.25 eV to 4.14 eV, ε₁ is negative for one polarisation and positive for another, and that is the widest of several such stretches. But to count as hyperbolic it has to be larger in size than ε₂ in both, and no such range is 0.05 eV wide. Within that stretch it comes nearest at 3.88 eV, where ε is −0.83 + 10i across c and 1.8 + 10i along c."]}, "run_times": {"this_property": ["r²SCAN single point with independent-particle optics (12 atoms, 507 k-points, 173 bands, k·p interpolation between the k-points): 2.0 min on 4 vCPUs (AMD EPYC)."]}}